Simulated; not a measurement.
{"formula": "SrPdPtSi2", "space_group": "I-4m2", "property": "core-level shift in X-ray photoemission", "of": {"line": "Si 2p", "reference": "silicon, in space group 227"}, "method": {"name": "r²SCAN without spin–orbit coupling, with a core electron lifted to the Fermi level on one atom in a supercell of 40 atoms, and the valence electrons relaxed (ΔSCF). Our own script subtracts the reference crystal's result", "program": "VASP 6.6.1, with our DFT code and pydefect 0.10.1 for a charged supercell's images", "known_error": "In our tests on 43 lines of metals it missed the measured shifts by 0.3 eV on average, and Pd's and Pt's in intermetallics were about 0.6 too high."}, "notes": ["The reference is counted from its valence band's top, so the shift is higher than it would be from its Fermi level, by up to its gap. The reference's hole is corrected for its periodic images, and that is subtracted with it.", "A positive shift is a higher binding energy than the reference's. The initial-state part is from the level's depth in the ground state, and the screening part is positive where the hole is screened less well than in the reference. Satellites, vibrations and surfaces are left out.", "The level's depth is from the crystal's own cell, and the screening part from two runs of the supercell with the same settings, with the hole and without. There the hole's atom is a species of its own, and the others may have softer PAW files.", "The reference was calculated at its measured structure."], "structure": {"cell": {"a": 4.296, "c": 10.033}, "sites": [["Sr", "2a", 0, 0, 0], ["Pd", "2c", 0, 0.5, 0.25], ["Pt", "2d", 0, 0.5, 0.75], ["Si", "4e", 0, 0, 0.3713]], "relaxed_in": "r²SCAN", "starting_structure": "a calculated one from the Alexandria database"}, "values": {"binding_energy_from_the_fermi_level_eV": 99.05, "binding_energy_shift_eV": 0.26, "initial_state_part_eV": 0.77, "screening_part_eV": -0.5, "counted_from": "the Fermi level", "reference_counted_from": "the valence band's top"}, "ground_state": {"method": "r²SCAN", "program": "our DFT code", "energy_above_hull_meV_per_atom": 29, "magnetic_order": "none"}, "run_times": {"this_property": ["Our DFT code, r²SCAN DFPT permittivity and Born charges with their ground state (2 atoms, 9×9×9 k-mesh, further k-points of its own for the field's response): 3 s on 4 vCPUs (AMD EPYC).", "pydefect, image-charge correction: 2 s on 4 vCPUs (AMD EPYC).", "Its runs, timed or not, include those on its reference."]}}